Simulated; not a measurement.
{"formula": "Sn4TeSe3", "space_group": "Pm", "property": "surface energy and work function", "of": {"face": "(1 0 0)", "terminations": ["Sn, with 2 Se at 1.62 Å, Sn at 3.27 Å and Sn at 3.43 Å beneath it as cut", "Sn, with TeSe at 1.80 Å beneath it as cut"]}, "method": {"name": "r²SCAN+rVV10 on a slab", "program": "dft", "known_error": "In our r²SCAN tests, work functions were 0.2 eV too low on average and up to 0.7 (37 faces of 16 crystals), and five elements' mean surface energies within 21% of measurement; compounds' are untested."}, "notes": ["The surface stress is rough: in our test on one face of a metal, it went from 0.8 to 1.9 N/m with the mesh and the thickness.", "The cut parts a slightly buckled plane of atoms, and a face that ends in the whole plane can have very different values.", "The cut breaks 15.5 Sn–Se (2.93 to 3.28 Å) and 3.1 Sn–Te (3.05 Å) bonds per nm², for the two new faces together.", "The slab's two sides differ, so its energy and stress are their means, and any pair of numbers is in the order of the terminations.", "The slab is bare and stoichiometric. A learned potential (PET-OMat) chose its cut and starting positions, from which r²SCAN+rVV10 relaxed it, with its middle held. A reconstruction may have been missed, and no other thickness was tried.", "The values leave out spin–orbit coupling."], "caution": "Some of these results are doubtful; see the notes after them.", "values": {"mean_surface_energy_J_per_m2": 0.38, "work_function_eV": null, "mean_tensile_surface_stress_averaged_over_directions_N_per_m": 0.4, "outer_atoms_move_out_from_slab_middle_A": [{"Sn": -0.24}, {"Sn": -0.34}]}, "structure": {"cell": {"a": 7.427, "b": 4.283, "c": 7.551, "beta": 109.25}, "sites": [["Sn", "1a", 0, 0, 0], ["Sn", "1a", 0.4896, 0, 0.5107], ["Sn", "1b", 0.0229, 0.5, 0.5196], ["Sn", "1b", 0.5017, 0.5, 0.9975], ["Te", "1a", 0.7572, 0, 0.2783], ["Se", "1a", 0.2581, 0, 0.7799], ["Se", "1b", 0.2596, 0.5, 0.2904], ["Se", "1b", 0.7598, 0.5, 0.7889]], "relaxed_in": "r²SCAN+rVV10", "starting_structure": "a calculated one from the Alexandria database", "slab": {"atoms": 16, "thickness_A": 14.0, "surface_cell": {"a": 4.28, "b": 7.55, "gamma": 90.0}}}, "ground_state": {"method": "r²SCAN+rVV10", "program": "dft", "energy_above_hull_meV_per_atom": 41, "magnetic_order": "none"}, "notes_on_the_results": {"notes": ["The crystal has next to no gap, but the slab has one of 0.27 eV, and its Fermi level is taken at the middle of that. So its levels are unreliable, and aren't given as values.", "The atoms of so soft a crystal can stay where the learned potential left them, with forces under the limit, so the outer atoms' moves are unsure.", "Another cut of this face gives 0.39 J/m², as the mean of its two sides.", "The remaining notes are on the crystal's structure and ground state.", "Another structure of this formula, one from the Materials Project in space group Pm too but with its atoms arranged differently, lies 27 meV per atom below the crystal.", "The ground state's bands, in r²SCAN+rVV10, touch or overlap only slightly, and that functional can close a real gap."]}, "run_times": {"this_property": ["The learned potential PET-OMat, first guess at the structure, which DFT may not use (8 atoms): 9 s on 4 vCPUs (AMD EPYC).", "The learned potential PET-OMat, screening and relaxations of candidate slabs, 3 runs (at most 128 atoms): from 53 s (1 face) to 2.8 min (13 faces) on 16 vCPUs (AMD EPYC), summing to 4.6 min.", "r²SCAN+rVV10 relaxation in a fixed cell, 7 runs (cell with vacuum): from 24 s (16 atoms, 45 k-points, 6 steps) to 68 s (32 atoms, 25 k-points, 5 steps) on 16 vCPUs, summing to 5.6 min.", "r²SCAN+rVV10 single point, 11 runs: from 22 s (8 atoms, 1,001 k-points) to 92 s (24 atoms, 91 k-points, cell with vacuum) on 16 vCPUs, summing to 8.0 min.", "r²SCAN+rVV10 single point with band energies, 7 runs (cell with vacuum): from 34 s (16 atoms, 104 k-points, bands at 26 k-points) to 2.0 min (32 atoms, 56 k-points, bands at 16 k-points) on 16 vCPUs, summing to 7.5 min.", "Together these used 6.9 vCPU-hours.", "These runs were for 7 cuts of its faces together."]}}